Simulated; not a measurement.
{"material": "amorphous In₃₈Ga₃₃Zn₂₉ oxide", "nominal_atomic_percent": {"Ga": 14.01, "In": 16.14, "O": 57.54, "Zn": 12.31}, "how_its_cells_were_made": "The learned potential PET-MAD-S 1.6 cooled 6 melts of about 99 atoms (starting temperature 3100 to 3400 K) at 68 to 75 K/ps, with its pressure corrected to DFT's, to 45% of their starting temperature, and then to 300 K in a few ps. VASP, in r²SCAN+rVV10 without spin, then relaxed each glass's atoms and volume at 0 K. Springs kept the hot anions from pairing. So fast a quench leaves more disorder than a real glass has, and the composition may really crystallise or unmix.", "cell": "Number 3 of 6. One cell's values scatter about the glass's.", "atoms_in_the_cell": {"Ga": 14, "In": 16, "O": 58, "Zn": 13}, "structure": {"method": "A learned potential's quench, last relaxed in r²SCAN+rVV10 by our DFT code.", "cubic_cell_side_angstrom": 10.75, "positions_angstrom": {"Ga": [[5.24, 10.29, 9.25], [10.62, 0.72, 7.7], [7.32, 7.98, 10.66], [7.96, 5.01, 3.18], [4.63, 6.32, 0.67], [2.57, 6.64, 5.61], [0.81, 3.24, 3.83], [7.84, 10.63, 1.04], [2.17, 6.05, 9.32], [9.23, 3.03, 1.38], [0.03, 0.91, 0.01], [2.88, 5.47, 2.75], [2.87, 0.29, 0.88], [8.19, 0.27, 6.17]], "In": [[2.29, 9.52, 8.57], [7.38, 1.8, 9.3], [7.58, 5.05, 10.04], [5.03, 7.1, 8.07], [4.88, 3.66, 8.58], [10.35, 8.36, 10.03], [1.7, 3.92, 7.22], [2.35, 3.57, 0.47], [5.14, 9.42, 5.85], [6.97, 2.26, 3.71], [5.23, 6.95, 4.12], [10.4, 6.06, 4.71], [0.0, 9.06, 5.82], [2.55, 8.53, 3.14], [10.7, 0.49, 3.31], [7.49, 4.48, 6.74]], "O": [[9.69, 8.55, 7.64], [3.51, 10.29, 10.09], [1.63, 6.64, 3.65], [9.74, 5.36, 2.88], [1.06, 0.15, 1.33], [7.06, 6.54, 3.33], [0.33, 2.44, 7.8], [3.88, 6.77, 9.81], [7.25, 9.48, 6.56], [3.55, 1.95, 1.14], [6.53, 0.27, 10.4], [5.62, 3.51, 6.62], [1.66, 1.57, 4.09], [5.97, 9.0, 3.98], [4.24, 9.25, 7.78], [1.67, 5.56, 0.33], [6.64, 0.89, 2.2], [0.83, 7.15, 6.13], [5.46, 1.22, 8.27], [4.92, 2.78, 3.51], [8.34, 3.55, 8.52], [3.11, 6.0, 7.28], [3.77, 5.43, 4.49], [7.51, 3.58, 2.04], [8.69, 6.91, 9.8], [8.96, 1.43, 0.37], [9.07, 10.16, 2.52], [0.55, 2.64, 10.7], [9.9, 0.28, 5.53], [5.91, 7.2, 6.15], [4.14, 0.41, 5.24], [6.13, 3.33, 10.3], [1.81, 3.99, 2.54], [0.83, 9.41, 3.87], [9.26, 8.0, 4.49], [8.67, 9.5, 10.39], [3.12, 2.73, 6.35], [6.25, 5.39, 8.37], [1.36, 10.46, 6.91], [3.58, 10.24, 2.42], [6.89, 8.95, 1.46], [6.29, 8.6, 9.18], [3.94, 7.14, 2.24], [0.56, 5.21, 8.47], [9.41, 4.46, 0.24], [0.71, 4.31, 5.31], [2.95, 3.99, 9.15], [8.9, 6.01, 6.4], [0.4, 10.55, 9.34], [1.35, 7.78, 9.08], [6.44, 6.39, 0.46], [10.06, 2.47, 2.95], [4.13, 4.69, 1.4], [8.72, 0.62, 7.97], [7.73, 3.99, 4.71], [0.09, 7.72, 1.19], [3.51, 8.15, 5.01], [6.92, 1.27, 5.47]], "Zn": [[10.29, 3.65, 9.24], [7.7, 8.46, 3.22], [3.6, 1.37, 3.41], [4.32, 3.72, 5.13], [10.67, 5.78, 1.14], [7.87, 7.65, 6.06], [10.17, 8.51, 2.7], [8.07, 9.4, 8.45], [5.21, 1.57, 6.4], [5.52, 10.07, 2.44], [2.37, 1.0, 5.87], [5.32, 3.0, 1.37], [10.26, 6.64, 7.73]]}}, "density": {"method": "The volume that VASP's r²SCAN+rVV10 gave after the learned potential's quench.", "known_error": "It was 4% from the measured density (root mean square) in 45 oxide glasses and dense films.", "g_per_cm3": 6.14}, "thermal_conductivity": {"method": "Calculated by the harmonic theory of Allen and Feldman, in r²SCAN+rVV10 without spin, by our plane-wave PAW DFT code. That relaxed the cell's atoms again at its volume, to 0.003 eV/Å, and found its force constants by perturbation theory, at 500 eV and Γ. They were interpolated to 4×4×4 wavevectors, with the long-ranged forces of the Born charges. A mode's diffusivity sums its couplings to the others by the heat flux, and we gave that sum's delta function a Gaussian's standard deviation of 0.97 meV, which is four spacings of the lower half of the modes. The modes have Bose–Einstein statistics, and the structure is frozen at every temperature. Anharmonicity, the long free paths of sound waves, any electrons' heat and a film's interfaces are left out.", "known_error": "It usually reads low, and it failed its check on films. For about 55 bulk oxide glasses at room temperature, it gave a median 0.8 of the measured value, and 0.65 to 1.1 for eight in ten. About a quarter of those were measured as diffusivities, which we multiplied by our own heat capacities. For 19 oxide and nitride films the median was 0.8 too, but that range was 0.5 to 1.6, and it predicted the changes between one laboratory's films no better than assuming none. In–Zn and In–Ga–Zn oxides read 0.45 to 0.75, and no oxide of Hf or Zr could be checked. Other temperatures are nearly unchecked, and the cold values can be much lower still, as Si₃N₄'s was at 100 K.", "cautions": ["Some of these results are doubtful; see the notes after them."], "at_300_k_w_per_m_k": 0.854, "along_x_y_and_z_at_300_k_w_per_m_k": [0.86, 0.85, 0.851], "by_temperature_w_per_m_k": {"100 K": 0.492, "150 K": 0.642, "200 K": 0.742, "250 K": 0.808, "300 K": 0.854, "400 K": 0.908, "500 K": 0.938, "600 K": 0.955}, "notes_on_the_results": {"cautions": ["In this cell, the Bragg reflections are near or over our limit for a glass, so there may be some crystalline order."]}}, "dielectric_response": {"method": "Perturbation theory in r²SCAN+rVV10 by our DFT code, on a shifted 2×2×2 mesh, with the ions' part from the harmonic modes at Γ. One soft mode can dominate that part in a cell.", "known_error": "These weren't themselves checked against measurements. In 356 oxide cells both constants were a median 2% above those of a method in VASP, whose static constant erred by about 25% against measured oxides. That one was 1.6 to 1.8 times too high for five of nine films with much La or Zr, and only 0.4 to 0.6 of the four highest measured constants, those of Nb₂O₅, SrTa₂O₆, LaLuO₃ and a bismuth borate.", "electronic_dielectric_constant": 4.16, "static_dielectric_constant": 16.2, "mean_born_charges_e": {"Ga": 2.96, "In": 3.23, "O": -2.09, "Zn": 2.18}}, "run_times": ["r²SCAN+rVV10 relaxation, perturbation theory with a field and Allen–Feldman sums in our DFT code (101 atoms): 571 s on 16 vCPUs (AMD EPYC)."]}